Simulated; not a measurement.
{"formula": "AgTaO3", "space_group": "R3c", "property": "an insulator's optical gap, which is its quasiparticle gap less the exciton's binding", "method": {"name": "G₀W₀ with the Bethe–Salpeter equation, starting from the crystal as relaxed in r²SCAN", "program": "dft", "as_run": ["Optical gap by G₀W₀ and the Bethe–Salpeter equation, in the DFT code, from r²SCAN's states on its structure from r²SCAN. Spin–orbit coupling, phonons and the ions' screening are left out."], "by_quantity": ["optical gap: G₀W₀ and the Bethe–Salpeter equation, for the lowest exciton, which may be dark or indirect; estimated for the indirect exciton, with the direct one at 3.72 eV"], "in_general": "The lowest singlet exciton's binding energy is taken off G₀W₀'s gap from r²SCAN. Spin–orbit coupling, phonons and the ions' screening are left out. The result missed 45 measured optical gaps above 3 eV by 0.4 eV on average, against HSE06's 0.8. It averaged 0.3 eV too low above 5 eV. Those tests extrapolated the basis, where this calculation takes the DFT code's correction for it, and their errors needn't hold where compact d or f levels form a band edge. The DFT code calculates the quasiparticle levels and solves the equation. Our own scripts extrapolate both in k-points, apply the DFT code's correction for the incomplete basis, subtract the binding from the gap, and use the Wannier–Mott formula for an exciton that is too wide.", "caveats": ["No parameter was fitted to measurement, but r²SCAN is G₀W₀'s usual start here because it came nearest to measured gaps in tests, which may have included this crystal."]}, "notes": ["Optical gap by G₀W₀ and the Bethe–Salpeter equation, in the DFT code, from r²SCAN's states on its structure from r²SCAN. Spin–orbit coupling, phonons and the ions' screening are left out."], "caution": "Some of these results are doubtful; see the notes after them.", "structure": {"cell": {"a": 5.522, "c": 13.766}, "sites": [["Ag", "6a", 0, 0, 0], ["Ta", "6a", 0, 0, 0.2511], ["O", "18b", -0.0006, 0.4417, 0.4982]], "relaxed_in": "r²SCAN", "starting_structure": "a measured one from the Crystallography Open Database"}, "values": {"optical_gap_by_G₀W₀_and_the_Bethe–Salpeter_equation_in_eV": "3.58 (estimated for the indirect exciton, with the direct one at 3.72 eV)", "energy_of_the_lowest_direct_exciton_by_G₀W₀_and_the_Bethe–Salpeter_equation_in_eV": 3.72, "excess_of_the_least_direct_gap_over_the_band_gap_by_G₀W₀_before_the_exciton_in_eV": 0.14, "binding_energy_of_the_exciton_that_the_optical_gap_counts_in_eV": 0.24, "band_gap_by_G₀W₀_before_the_exciton_in_eV": 3.82, "is_found_to_have_a_dark_or_weak_lowest_exciton_with_no_bright_line_within_0.4_eV_(counted_as_no_if_its_brightness_isn't_calculated)": false}, "notes_on_the_results": {"notes": ["Band gap by G₀W₀: 3.82 eV, indirect, from Γ to the zone-boundary point k = (0, 0.5, 1). The least direct gap is 3.96 eV, at Γ. In r²SCAN the valence-band top lies elsewhere, at a point near k = (0.53, 0, 0.11). G₀W₀ puts the band there 0.14 eV below its own top. Here k is in the reciprocal axes of the conventional cell.", "On r²SCAN's bands, all moved by one shift, the equation binds the lowest singlet exciton by 0.22 eV below the least direct gap, with an electronic permittivity of 5.57 in the random-phase approximation, after numerical corrections to the 0.28 and 0.25 eV that meshes of 128 and 216 k-points give. On G₀W₀'s own levels, by a run on a coarse mesh, that becomes 0.24 eV.", "The lowest singlet (2 states alike) is bright.", "Optical gap: 3.58 eV, with a numerical error of about 0.25 eV. That error's share from the basis isn't measured for this crystal, but is taken as 40% of G₀W₀'s correction for it, and at least 0.25 eV. The optical gap is an estimate of the indirect exciton's energy. Only the direct exciton is calculated, which lies at 3.72 eV, and the indirect one is taken to be bound as strongly. Light makes an indirect exciton only with a phonon, so absorption begins weakly.", "The compact d levels of Ag converge very slowly with the basis in GW, so where they form a band edge, the gap rests on the DFT code's correction for that basis, and may be off by a few tenths of an eV. Spin–orbit coupling narrows r²SCAN's gap by 0.06 eV, which isn't included."], "on_the_method": {"caveats": ["The optical gap is an estimate of the indirect exciton's energy.", "The compact d levels of Ag converge very slowly with the basis in GW, so where they form a band edge, the gap rests on the DFT code's correction for that basis, and may be off by a few tenths of an eV."], "uncertainty_of_the_calculation": {"optical gap": "0.25 eV"}}}, "run_times": {"this_calculation": ["G₀W₀@r²SCAN quasiparticle energies with their ground state, 2 runs (10 atoms, 325 bands, 100 eV screening cutoff): 9 s (16 k-points) and 54 s (4×4×4 k-mesh) on 4 vCPUs (AMD EPYC).", "G₀W₀@r²SCAN quasiparticle energies without the basis correction, with their ground state (10 atoms, 4×4×4 k-mesh, 325 bands, 100 eV screening cutoff): 74 s on 4 vCPUs (Intel Xeon).", "G₀W₀@r²SCAN quasiparticle energies with the basis correction, with their ground state (10 atoms, 4×4×4 k-mesh, 246 bands, 100 eV screening cutoff): 65 s on 4 vCPUs (Intel Xeon).", "r²SCAN single point with band energies, 5 runs (10 atoms): from 4 s (4×4×4 k-mesh, bands at 7 k-points) to 10 s (7×7×7 k-mesh, bands at 53 k-points) on 4 vCPUs (AMD EPYC), summing to 34 s.", "r²SCAN DFPT permittivity and Born charges with their ground state (10 atoms, 6×6×6 k-mesh, 6×6×6 k-mesh for the field's response in a reduced basis, 800-point k-mesh for the sum of the electric susceptibility): 80 s on 16 vCPUs (AMD EPYC).", "BSE@r²SCAN singlet and triplet excitons with their ground state and RPA screening, 5 runs (10 atoms): from 21 s (4×4×4 k-mesh, 10 valence and 4 conduction bands, 97 empty bands in the screening, 50 eV screening cutoff) to 3.1 min (4×4×4 k-mesh, 28 valence and 19 conduction bands, 318 empty bands in the screening, 110 eV screening cutoff) on 16 vCPUs, summing to 7.8 min.", "BSE@G₀W₀@r²SCAN singlet exciton with its quasiparticle energies and ground state (10 atoms, 128 k-points, 10 valence and 4 conduction bands, 275 empty bands in the screening, 100 eV screening cutoff): 12 min on 16 vCPUs (Intel Xeon).", "r²SCAN+SOC single point with band energies (10 atoms, 4×4×4 k-mesh, with a search for the band edges over many further k-points): 14 s on 16 vCPUs (AMD EPYC).", "Together these used 5.8 vCPU-hours."]}}